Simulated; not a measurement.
{"formula": "NiPt4Zn5", "space_group": "P4/mmm", "property": "optical response and colour of a metal", "method": {"name": "r²SCAN", "program": "dft", "known_error": "In our tests on 21 metals, its reflectance near 633 nm missed the measured one by 4 percentage points in the median, but by 19 to 28 in copper, TiN and AuAl₂, and in an earlier test by 38 in VN."}, "notes": ["The spectrum is that of independent particles, without local fields or spin–orbit coupling. The free electrons' damping isn't calculated, but taken as 0.1 eV. The transitions between bands are smeared by 0.1 eV, and their lifetimes, which would smooth peaks and dips, are left out.", "A reflectance is a flat surface's at normal incidence, and the colour is that of its mirror reflection in daylight. They and ε are means over polarisations. The film is free-standing and has that mean ε, and the sunlight is AM1.5G. The sphere is far smaller than the wavelength, and a value for a range is a mean over photon energy.", "The lowest plasmon is taken as the first energy at which ε₁ rises through zero with an ε₂ under 2, or under 5 if that zero is sharp."], "structure": {"cell": {"a": 2.84, "c": 16.915}, "sites": [["Ni", "1a", 0, 0, 0], ["Pt", "2g", 0, 0, 0.1893], ["Pt", "2g", 0, 0, 0.3966], ["Zn", "1d", 0.5, 0.5, 0.5], ["Zn", "2h", 0.5, 0.5, 0.0874], ["Zn", "2h", 0.5, 0.5, 0.2932]], "relaxed_in": "r²SCAN", "starting_structure": "a calculated one from the Alexandria database"}, "values": {"unscreened_plasma_energy_of_free_electrons_eV": 6.76, "least_unscreened_plasma_energy_over_polarisations_eV": 6.44, "polarisation_of_plasmon_and_onset": "along c", "lowest_plasmon_eV": null, "interband_onset_eV": null, "reflectance_percent": {"450 nm": 51, "550 nm": 58, "633 nm": 61, "650 nm": 61}, "permittivity_at_633_nm": {"ε1": -6.2, "ε2": 16}, "interband_ε2": {"0.5 eV": 31, "0.75 eV": 23, "1 eV": 18, "1.25 eV": 16, "1.5 eV": 17, "2 eV": 15, "3 eV": 9.8, "5 eV": 7.1}, "plasmonic_quality_−ε1/ε2_at_633_nm": 0.4, "colour_CIELAB": {"L*": 81, "a*": 0, "b*": 6, "C*": 6}, "sunlight_absorbed_by_an_opaque_piece_percent": 35, "daylight_through_a_10_nm_film_percent": 30, "width_of_hyperbolic_range_eV": 0.0, "absorption_of_a_small_sphere_in_water_um2_per_um3": {"400 to 700 nm": 21, "700 to 1350 nm": 5.5}, "mean_interband_ε2_from_800_to_2500_nm": 20}, "ground_state": {"method": "r²SCAN", "program": "dft", "energy_above_hull_meV_per_atom": 14, "magnetic_order": "none"}, "notes_on_the_results": {"notes": ["The free electrons' plasma energy is 6.76 eV (6.4 across c and 7.4 along c). The plasmon is given for light polarised along c, where the crystal conducts best. That polarisation's ε₁ first rises through zero at 4.62 eV, but with an ε₂ of 5.6 that is too damped to count as a plasmon. That polarisation has no plasmon up to 24 eV.", "For light polarised along c, the ε₂ of the transitions between bands is already over 1 at 0.3 eV, the lowest energy that is looked at, so no onset is given.", "At 633 nm, by axis, ε is −2.7 + 18i across c and −13 + 12i along c. Depending on the polarisation, it reflects 55% across c and 72% along c, a contrast of 18 points by the unrounded values.", "The absorption of a small sphere of it in water has no strong, clear peak between 0.5 and 5 eV, but rises to 55 μm² per μm³ by 5 eV. The sphere's plasmon needs ε₁ near −3.5 and a small ε₂.", "From 5.36 eV to 5.94 eV, ε₁ is negative for one polarisation and positive for another, and that is the widest of several such stretches. But to count as hyperbolic it has to be larger in size than ε₂ in both, and no such range is 0.05 eV wide. Within that stretch it comes nearest at 5.52 eV, where ε is 0.75 + 7.6i across c and −0.11 + 6.3i along c."]}, "run_times": {"this_property": ["r²SCAN single point with independent-particle optics (10 atoms, 484 k-points, 242-point k-mesh for the optics, 146 bands, k·p interpolation between the k-points): 2.0 min on 4 vCPUs (AMD EPYC)."]}}